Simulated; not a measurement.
{"formula": "C32H20Cl4Cu2N2O8", "space_group": "C2/m", "property": "relaxed structure and formation energy", "method": {"name": "r²SCAN+rVV10", "program": "dft", "known_error": "On molecular and organic crystals with hydrogen in our tests, none with a Hubbard U, it put 14 formation energies 0.1 eV per atom below their measured enthalpies, and made volumes 5% too small, on average. Its competing phases and elements may have used any of our builds. Put on one zero, their energies agreed within 0.13 meV per atom in nine of ten, but about one magnetic run in fifty ended in another state."}, "notes": ["The hull is built from a list of measured and predicted phases of these elements, in the same method. Most of those were relaxed by a learned potential and then loosely by DFT, which in a few left the potential's cell as it was.", "In our tests the cohesive energies of 22 transition metals missed by 0.4 eV per atom on average, and a compound carries its elements' errors in proportion.", "The formation energy leaves out zero-point energy, which matters with so much hydrogen.", "An organic compound can lie far above the hull and still keep, since its bonds change only over high barriers.", "The groups are judged by their atoms' distances, and leave out bonds to metals.", "A label such as H1 counts that element's sites, in the structure's order.", "The formation energy is relative to N₂ molecules, H₂ molecules, fcc Cu, graphite, O₂ molecules and Cl₂ molecules.", "Our list of phases has no other structure of this formula, so none was compared.", "r²SCAN binds monovalent Cu in oxides too weakly against divalent Cu and the metal, by about 0.1 eV for each Cu atom in our test against measurement. So it makes Cu₂O unstable against CuO and Cu, though the real one is stable. r²SCAN binds monovalent Cu in halides too weakly against divalent Cu and the metal, by 0.3 to 0.5 eV for each Cu atom in our tests against measurement. So it makes the real CuCl, CuBr and CuI unstable, and halides with less Cu too stable.", "Without a U, the gap in r²SCAN+rVV10 of a compound with moments on an open d shell can be several times too narrow.", "r²SCAN+rVV10 can choose the wrong magnetic order, or give one to a crystal that really has none."], "structure": {"cell": {"a": 16.185, "b": 9.658, "c": 12.18, "beta": 122.84}, "sites": [["N", "4g", 0, 0.1432, 0], ["H", "8j", 0.0242, 0.2227, 0.7535], ["H", "8j", 0.1179, 0.2785, 0.4049], ["H", "8j", 0.1513, 0.1311, 0.1202], ["H", "8j", 0.1467, 0.2777, 0.6268], ["H", "8j", 0.2059, 0.2216, 0.878], ["Cu", "4g", 0, 0.3682, 0], ["C", "4i", 0.0142, 0, 0.739], ["C", "4i", 0.2172, 0, 0.8817], ["C", "4i", 0.3255, 0, 0.9435], ["C", "4i", 0.3554, 0, 0.364], ["C", "4i", 0.3896, 0, 0.6122], ["C", "4i", 0.4246, 0, 0.7536], ["C", "8j", 0.0639, 0.1258, 0.7773], ["C", "8j", 0.0838, 0.0718, 0.0666], ["C", "8j", 0.1227, 0.3753, 0.4528], ["C", "8j", 0.1396, 0.3743, 0.5772], ["C", "8j", 0.1658, 0.1248, 0.8487], ["O", "8j", 0.0599, 0.3836, 0.191], ["O", "8j", 0.1326, 0.3834, 0.0343], ["Cl", "4i", 0.1138, 0, 0.3599], ["Cl", "4i", 0.3438, 0, 0.2136]], "relaxed_in": "r²SCAN+rVV10", "before_relaxation": {"source": "a measured one from the Crystallography Open Database", "space_group": "C2/m", "cell": {"a": 16.405, "b": 9.764, "c": 12.237, "beta": 122.39}, "sites": [["N", "4g", 0, 0.1409, 0], ["H", "8j", 0.0362, 0.2076, 0.7571], ["H", "8j", 0.1163, 0.2947, 0.4107], ["H", "8j", 0.1411, 0.1175, 0.1086], ["H", "8j", 0.1463, 0.2948, 0.6158], ["H", "8j", 0.2035, 0.2053, 0.8714], ["Cu", "4g", 0, 0.3657, 0], ["C", "4i", 0.0201, 0, 0.7389], ["C", "4i", 0.2187, 0, 0.8792], ["C", "4i", 0.3251, 0, 0.9374], ["C", "4i", 0.3548, 0, 0.365], ["C", "4i", 0.3966, 0, 0.6171], ["C", "4i", 0.4307, 0, 0.7553], ["C", "8j", 0.0697, 0.1252, 0.7775], ["C", "8j", 0.0828, 0.0705, 0.0637], ["C", "8j", 0.119, 0.3774, 0.4503], ["C", "8j", 0.1381, 0.3773, 0.5732], ["C", "8j", 0.1693, 0.1233, 0.8466], ["O", "8j", 0.0533, 0.3848, 0.187], ["O", "8j", 0.1317, 0.3845, 0.0395], ["Cl", "4i", 0.1054, 0, 0.3556], ["Cl", "4i", 0.3373, 0, 0.2132]]}}, "values": {"formation_energy_eV_per_atom": -0.24, "energy_above_hull_meV_per_atom": 265, "cohesive_energy_eV_per_atom": 5.23, "band_gap_eV": 1.37, "gap_is_direct": false, "least_direct_gap_eV": 1.38, "density_g_per_cm3": 1.72, "volume_Å3_per_atom": 11.76, "magnetic_order": "antiferromagnetic", "kind_of_order_is_decided_in_this_method": true, "net_moment_μB_per_formula_unit": 0.0, "covalent_groups_of_non_metals_per_formula_unit": {"C4H4N2": 1, "C7H4ClO2": 4}, "dimensions_of_bonding": 1, "is_polar": false, "nearest_neighbours_Å": {"H–C": 1.08, "C–O": 1.26, "N–C": 1.33, "C–C": 1.39, "C–Cl": 1.74, "Cu–O": 1.96}, "neighbours": {"N": "2 C at 1.33 Å (118° apart) and 1 Cu at 2.17 Å", "H1, H2, H3, H4 and H5": "1 C at 1.08 Å", "Cu": "4 O (2 at 1.96 and 2 at 1.98 Å), 1 N at 2.17 Å and 1 Cu at 2.55 Å [CuO₄N square pyramid]", "C1 and C4": "2 C at 1.39 Å (122° apart) and 1 Cl at 1.74 Å", "C2 and C5": "3 C at 1.39 to 1.49 Å", "C3 and C6": "2 O at 1.26 to 1.27 Å (126° apart) and 1 C at 1.49 Å", "C7, C9, C10 and C11": "1 H at 1.08 Å and 2 C at 1.39 to 1.40 Å (C–C–C 119 to 121°)", "C8": "1 H at 1.08 Å, 1 N at 1.33 Å and 1 C at 1.39 Å (N–C–C 121°)", "O1 and O2": "1 C at 1.26 to 1.27 Å and 1 Cu at 1.96 to 1.98 Å (C–O–Cu 121°)", "Cl1 and Cl2": "1 C at 1.74 Å"}, "lowest_mixture_of_other_formulas": [{"formula": "C", "share_of_atoms": 0.456}, {"formula": "H2O", "space_group": "R-3", "share_of_atoms": 0.265, "formation_energy_eV_per_atom": -1.067, "structure_is_from": "the Materials Project"}, {"formula": "NH4Cl", "space_group": "P-43m", "share_of_atoms": 0.176, "formation_energy_eV_per_atom": -0.706, "structure_is_from": "the Materials Project"}, {"formula": "Cu3Cl4", "space_group": "I-42m", "share_of_atoms": 0.051, "formation_energy_eV_per_atom": -0.725, "structure_is_from": "OQMD"}, {"formula": "CO2", "space_group": "Pa-3", "share_of_atoms": 0.044, "formation_energy_eV_per_atom": -1.384, "structure_is_from": "the Materials Project"}, {"formula": "Cu", "share_of_atoms": 0.007}], "energy_above_that_mixture_meV_per_atom": 265}, "measured": ["Measured at 110 K: a = 16.405 Å, b = 9.764 Å, c = 12.237 Å and β = 122.39° (Takahashi et al., Inorganic chemistry, 2015; COD 4346276). The relaxed volume is 3.4% smaller. In the measured cell, the relaxed fractional coordinates put every atom but H within 0.12 Å of its measured place, and every H within 0.24 Å. A measured place of H is often rough, above all where it was found with X-rays, which hardly see H and put it too near the atom that it is bonded to."], "notes_on_the_results": {"notes": ["DFT reaches this structure both by itself and after a learned potential has taken the relaxation's first steps. No distortion of lower symmetry was looked for, except any that an order of spins or orbitals brings, so the crystal may be unstable against one.", "The strongest bonds, judged by their lengths, form chains, and the shortest contact between those is H–H at 2.12 Å. Between atoms other than H it is C–Cl at 3.14 Å.", "The band gap is indirect, from the zone-boundary point k = (0.5, 0.5, −0.5) to the zone-boundary point k = (1, 0, 0). The least direct gap lies at the zone-boundary point k = (0.5, 0.5, −0.5). Here k is in the reciprocal axes of the conventional cell."]}, "run_times": {"relaxation_and_ground_state": ["The learned potential PET-MAD, first guess at the structure, which DFT may not use (68 atoms): 31 s on 4 vCPUs (AMD EPYC).", "r²SCAN+rVV10 single point, 18 runs: from 10 s (68 atoms, 18 k-points, light settings) to 54 s (68 atoms, 4×4×4 k-mesh, spin-polarised) on 16 vCPUs (AMD EPYC), summing to 7.9 min.", "r²SCAN+rVV10 relaxation, 6 runs (68 atoms, spin-polarised): from 27 s (16 k-points, 2 steps) to 2.1 min (16 k-points, 11 steps) on 16 vCPUs (AMD EPYC), summing to 7.2 min.", "r²SCAN+rVV10 single point with band energies, 3 runs (68 atoms, 48 k-points, spin-polarised): from 2.0 min (bands at 30 k-points) to 2.9 min (bands at 59 k-points) on 16 vCPUs (AMD EPYC), summing to 7.6 min.", "Together these used 6.1 vCPU-hours."]}}